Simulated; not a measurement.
{"formula": "Mn2Rh5ZnB2", "space_group": "P4/mbm", "property": "electric field gradients and quadrupole couplings", "method": {"name": "r²SCAN", "program": "dft", "known_error": "In our tests on 74 crystals, none a known magnet or with a U, 83 quadrupole couplings lay typically 10% from the measured ones, but small ones can be far off, and in four salts with nearly degenerate d orbitals Fe's Mössbauer splittings were mostly 1.6 to 3 times too large."}, "notes": ["The gradients are for atoms at rest. Vzz is the tensor's principal value of largest size. A coupling is the size of eQVzz/h, for the isotope's tabulated quadrupole moment Q (Stone, IAEA, INDC(NDS)-0833, 2021). A site's number counts its element's sites in the structure's order.", "The remaining notes are on the crystal's structure and ground state.", "r²SCAN can give a metal moments that are too large, or that the real one lacks, and can choose the wrong order."], "caution": "Some of these results are doubtful; see the notes after them.", "values": {"sites": {"Mn": {"Vzz_1e21_V_per_m2": -1.64, "asymmetry": 0.45, "isotope": "55Mn", "quadrupole_coupling_size_MHz": 13.1, "highest_NQR_line_MHz": 3.8}, "Rh1": {"Vzz_1e21_V_per_m2": 4.81, "asymmetry": 0.61}, "Rh2": {"Vzz_1e21_V_per_m2": 0.93, "asymmetry": 0.7}, "Zn": {"Vzz_1e21_V_per_m2": 0.04}, "B": {"Vzz_1e21_V_per_m2": 0.43, "asymmetry": 0.18, "Vzz_axis": "at right angles to c", "isotope": "11B", "quadrupole_coupling_size_MHz": 0.421, "highest_NQR_line_MHz": 0.211}}}, "structure": {"cell": {"a": 9.274, "c": 2.892}, "sites": [["Mn", "4g", 0.177, 0.677, 0], ["Rh", "2c", 0, 0.5, 0.5], ["Rh", "8j", 0.0704, 0.2155, 0.5], ["Zn", "2a", 0, 0, 0], ["B", "4g", 0.3721, 0.8721, 0]], "relaxed_in": "r²SCAN", "starting_structure": "a calculated one from the Alexandria database"}, "ground_state": {"method": "r²SCAN", "program": "dft", "energy_above_hull_meV_per_atom": 0, "magnetic_order": "antiferromagnetic"}, "notes_on_the_results": {"notes": ["By Löwdin's projections, B's p orbital along the axis of Vzz holds 0.86 electrons, and the two across it 0.86 each on average. These counts move charge from anions to cations, so they compare only between sites with like neighbours, and to about 0.03 electron. In our tests an imbalance of under 0.2 electron followed the gradient poorly.", "At Mn, Rh1, Rh2 and Zn, a coarser mesh of k-points may change the gradient by up to a quarter, or by 0.04 × 10²¹ V/m² where it is small.", "At Zn the asymmetry comes out as 0.63, and 67Zn's coupling and highest NQR line as 0.104 and 0.029 MHz. Only Vzz is given as a value, and it shows only that the gradient is near zero, since in a metal so small a one may be mostly the k-mesh's noise.", "The gradients are those of the magnetic state, whose order, uneven filling of the orbitals or slight distortion can give a site a gradient or an asymmetry that the structure's symmetry forbids. Where it makes a site's atoms differ, the largest is given. Vzz runs from −1.64 to −1.38 at Mn, from +4.20 to +4.81 at Rh1 and from −0.88 to +0.93 at Rh2. An NQR line leaves out the hyperfine field of that order, which would split it."]}, "run_times": {"this_property": ["r²SCAN single point with electric field gradients, 2 runs (40 atoms, spin-polarised): 95 s (144 k-points) and 3.3 min (192 k-points) on 16 vCPUs (AMD EPYC).", "r²SCAN single point (40 atoms, 180 k-points, spin-polarised): 2.4 min on 16 vCPUs (AMD EPYC).", "Together these used 1.9 vCPU-hours."]}}